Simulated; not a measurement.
{"formula": "BaSiAs2", "space_group": "C2/c", "property": "relaxed structure and formation energy", "method": {"name": "r²SCAN+rVV10", "program": "dft"}, "notes": ["A learned potential took the relaxation's first steps, and DFT finished it. No distortion of lower symmetry was looked for, except any that an order of spins or orbitals brings, so the crystal may be unstable against one.", "The hull is built from a list of measured and predicted phases of these elements, in the same method. Most of those were relaxed by a learned potential and then loosely by DFT, which in a few left the potential's cell as it was.", "A label such as Ba1 counts that element's sites, in the structure's order.", "The formation energy is relative to bcc Ba, diamond Si and grey As."], "caution": "Some of these results are doubtful; see the notes after them.", "structure": {"cell": {"a": 10.766, "b": 10.767, "c": 15.131, "beta": 100.21}, "sites": [["Ba", "8f", 0.0358, 0.1869, 0.3966], ["Ba", "8f", 0.2159, 0.4367, 0.1121], ["Si", "8f", 0.1029, 0.1881, 0.6654], ["Si", "8f", 0.1455, 0.4369, 0.8332], ["As", "4e", 0, 0.4265, 0.25], ["As", "4e", 0, 0.9478, 0.25], ["As", "8f", 0.0465, 0.313, 0.93], ["As", "8f", 0.2053, 0.061, 0.5713], ["As", "8f", 0.2396, 0.1875, 0.251]], "relaxed_in": "r²SCAN+rVV10", "before_relaxation": {"source": "a calculated one from the Alexandria database", "space_group": "C2/c", "cell": {"a": 10.932, "b": 10.933, "c": 15.3, "beta": 100.24}, "sites": [["Ba", "8f", 0.0314, 0.1819, 0.3983], ["Ba", "8f", 0.2116, 0.4422, 0.113], ["Si", "8f", 0.1034, 0.1884, 0.6657], ["Si", "8f", 0.1449, 0.4372, 0.8321], ["As", "4e", 0, 0.4236, 0.25], ["As", "4e", 0, 0.9462, 0.25], ["As", "8f", 0.0409, 0.3189, 0.9293], ["As", "8f", 0.2024, 0.0572, 0.5721], ["As", "8f", 0.2387, 0.1892, 0.2499]]}}, "values": {"formation_energy_eV_per_atom": -0.826, "energy_above_hull_meV_per_atom": 0, "cohesive_energy_eV_per_atom": 4.12, "band_gap_eV": 0.87, "gap_is_direct": false, "least_direct_gap_eV": 0.9, "density_g_per_cm3": 4.85, "volume_Å3_per_atom": 26.97, "magnetic_order": "none", "dimensions_of_bonding": 3, "is_polar": false, "nearest_neighbours_Å": {"Si–As": 2.35, "Ba–As": 3.21}, "neighbours": {"Ba1": "8 As (6 at 3.21 to 3.38 and 2 at 3.81 to 3.86 Å) and 2 Ba at 3.80 and 3.81 Å", "Ba2": "8 As (6 at 3.30 to 3.39 and 2 at 3.84 to 3.87 Å), 2 Ba at 3.80 and 3.81 Å and 2 Si at 3.81 and 3.82 Å", "Si1 and Si2": "4 As at 2.35 to 2.38 Å [SiAs₄ tetrahedron, angles 106 to 116°]", "As1, As2 and As5": "2 Si at 2.35 Å (102 to 103° apart) and 4 Ba at 3.37 to 3.39 Å", "As3 and As4": "2 Si at 2.37 to 2.38 Å (106 to 107° apart) and 4 Ba (2 at 3.21 to 3.32 and 2 at 3.81 to 3.87 Å)"}, "shortest_distances_of_other_pairs_Å": {"Si–Si": 3.65}, "lowest_mixture_of_other_formulas": [{"formula": "Ba3Si4As6", "space_group": "P2_1/m", "share_of_atoms": 0.65, "formation_energy_eV_per_atom": -0.766, "structure_is_by_analogy": true}, {"formula": "Ba2SiAs4", "space_group": "I-42d", "share_of_atoms": 0.35, "formation_energy_eV_per_atom": -0.917, "structure_is_from": "our own calculations"}], "energy_above_that_mixture_meV_per_atom": -7}, "notes_on_the_results": {"notes": ["Through its 8 As, Ba1 shares faces with 3 Ba, edges with 6 Ba and 5 Si, and corners with 2 Ba and 6 Si. Through its 8 As, Ba2 shares faces with 2 Ba, edges with 6 Ba and 7 Si, and corners with 6 Ba and 2 Si. Through its 4 As, each Si shares edges with 6 Ba, and corners with 4 Ba and 4 Si (Si–As–Si 102 to 107°).", "Another structure of this formula, one built by analogy with a form of MgSiAs₂, in space group I-42d, lies 23 meV per atom above the crystal.", "The relaxed crystal is itself among the listed phases, one from Alexandria.", "No moments survive from a start with parallel spins.", "The band gap is indirect, from a point near k = (0.2, 0.19, −0.1) to Γ. At their nearest, the two edges' k-points lie 0.16 Å⁻¹ apart. The least direct gap lies at Γ. Here k is in the reciprocal axes of the conventional cell.", "At its size, the gap in r²SCAN+rVV10 is typically 20 to 40% too narrow, by our tests, and can be under half the real one."], "on_the_method": {"known_error": "On compounds with a large volume per atom in our tests, it missed measured formation enthalpies by 0.06 eV per atom and volumes by 1.7% on average. Its competing phases and elements may have used any of our builds. Put on one zero, their energies agreed within 0.13 meV per atom in nine of ten, but about one magnetic run in fifty ended in another state."}}, "run_times": {"relaxation_and_ground_state": ["The learned potential PET-MAD, first guess at the structure, which DFT may not use (32 atoms): 14 s on 4 vCPUs (AMD EPYC).", "r²SCAN+rVV10 single point, 2 runs (32 atoms): 15 s (16 k-points, spin-polarised) and 15 s (48 k-points) on 16 vCPUs (AMD EPYC).", "r²SCAN+rVV10 relaxation (32 atoms, 24 k-points, 7 steps): 29 s on 16 vCPUs (AMD EPYC).", "r²SCAN+rVV10 single point with band energies, 3 runs (32 atoms, 30 k-points): from 38 s (bands at 43 k-points) to 47 s (bands at 30 k-points) on 16 vCPUs (AMD EPYC), summing to 2.2 min.", "Together these used 52 vCPU-minutes."]}}